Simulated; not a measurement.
{"formula": "MoFeAl", "space_group": "I4mm", "property": "magnetocrystalline anisotropy and orbital moments", "method": {"name": "r²SCAN with spin–orbit coupling, in the projected form, by second variation, summed by tetrahedra", "program": "dft", "known_error": "On 20 ferromagnetic metals in our tests, given their measured structures and orders, it had the measured easy direction for 16 and the anisotropy constant within a factor of two for 10, but another order can reverse its sign. r²SCAN has no unique form for spins that can tilt. On 60 random magnets with small cells, in the DFT code but with smearing, older PAW data and coarser k-meshes, the spin–orbit part in its multicollinear form, which we trust less, differed from the projected form's by a median of 21%, and had the other sign for 6. In the projected form, second variation came within 10% of self-consistent runs for 56 of the 58 of those that had both."}, "notes": ["In the calculated order, spins are opposed in all of the Fe–Fe pairs at 2.88 Å and in none at 4.07 Å. The real crystal's pattern can be another.", "The anisotropy is for 0 K, and includes the dipolar energy. We haven't tested the orbital moments against measurements.", "The remaining notes are on the crystal's structure and ground state.", "r²SCAN puts the magnetic metals Cr, Fe and Co too low in energy beside many of their compounds, so one that has been made can seem unstable, most of all where that element is among its competing phases.", "r²SCAN can give a metal moments that are too large, or that the real one lacks, and can choose the wrong order."], "structure": {"cell": {"a": 2.879, "c": 9.747}, "sites": [["Mo", "2a", 0, 0, 0], ["Fe", "2a", 0, 0, 0.3416], ["Al", "2a", 0, 0, 0.6898]], "relaxed_in": "r²SCAN", "starting_structure": "a calculated one from the Alexandria database"}, "values": {"anisotropy_constant_MJ_per_m3": 0.24, "anisotropy_energy_meV_per_magnetic_atom": 0.06, "easy_axis": "c", "hard_axis": "[110]", "direction_is_clear_of_the_k_point_error": true, "orbital_moments_μB": {"spins along c": {"Fe": 0.044}, "spins along [1 −1 0]": {"Fe": 0.047}}}, "ground_state": {"method": "r²SCAN", "program": "dft", "energy_above_hull_meV_per_atom": 128, "magnetic_order": "antiferromagnetic"}, "notes_on_the_results": {"notes": ["Spin–orbit coupling is added to the collinear state by second variation. In r²SCAN the spin moments within atomic spheres are Mo ±0.07, Fe ±1.85 μB.", "The easiest direction is c. Spins along [1 −1 0] cost 0.060 meV per magnetic atom more, and along [110], the hardest, 0.083. The barrier between the first two is K = 0.237 MJ/m³, to within about 0.027 from the k-points and how they are summed. The order has less symmetry than the crystal, and this is for the domain whose spins are reversed by the shortest step along [1 −1 1] and kept by that along [111].", "In meV per magnetic atom, the energy along [1 −1 0] less that along c is made of +0.050 from spin–orbit coupling in second variation with smearing, −0.003 from removing the smearing and +0.012 from the dipolar fields between the atoms (without a sample's shape). Half the change in each element's spin–orbit energy is Mo −0.011, Fe +0.054, Al +0.001. That splits what two elements cause together equally between them, and would add up to the first part if second order were exact.", "Orbital moments are means over a site's atoms, projected on orthogonalised (Löwdin) atomic orbitals, in second variation, and positive where parallel to the atom's spin.", "The dipolar part is summed over the spin density of the run without spin–orbit coupling. It leaves out each atom's field on itself, taking an atom to be all the points that lie nearest to it. With touching spheres as the atoms, it would be +0.011 meV per magnetic atom, in place of +0.012.", "In its projected form, r²SCAN sees the spin density only along the direction that is being tested, so a tilt of the spins away from that direction has no exchange field.", "The finest k-mesh has 17,496 points. The directions' energies are summed on it by tetrahedra, which have no smearing but converge more slowly with the k-mesh. The density, the spin and orbital moments and the elements' shares have a Gaussian smearing of 0.1 eV. The PAW data and the cutoff, of 561 eV, are the defaults of the DFT code."]}, "run_times": {"this_property": ["r²SCAN single point (6 atoms, 648 k-points, spin-polarised): 44 s on 4 vCPUs (Intel Xeon).", "NumPy and SciPy, dipolar sum over the spin density: 6 s on 4 vCPUs (Intel Xeon).", "r²SCAN single point with force-theorem magnetic anisotropy, continued from the converged state, 2 runs (6 atoms, 648 k-points, spin-polarised): 13 min (5,184-point k-mesh for the non-self-consistent bands) and 28 min (17,496-point k-mesh for the non-self-consistent bands) on 4 vCPUs (Intel Xeon).", "Together these used 2.8 vCPU-hours."]}}